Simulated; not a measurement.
{"formula": "CdSb2", "space_group": "I4_122", "property": "surface energy and band edges", "of": {"face": "(1 1 0)", "terminations": ["half a plane of Cd, with 2 Sb at 1.79 Å beneath it as cut", "half a plane of Cd, with 2 Sb at 1.79 Å beneath it as cut"]}, "method": {"name": "r²SCAN+rVV10 on a slab, with HSE06 for the band edges that are marked so", "program": "dft", "known_error": "In our tests on ten faces, ionisation energies were on average 0.4 eV off in HSE06 and 0.8 in r²SCAN, and up to 1.1 and 1.7 too low (MgO), and seven faces' affinities 0.3 and 0.4 eV off on average, and up to 0.9 and 1.2; the surface energy is untested."}, "notes": ["The cut leaves half of one plane on each side, and a face that ends in a whole plane can have very different values.", "The cut breaks 6.5 Cd–Sb (2.90 Å) bonds per nm², for the two new faces together.", "The slab's two sides end in the same planes, but their atoms may lie differently, so its energy and stress are their means, and any pair of numbers has one for each.", "The slab is bare and stoichiometric. A learned potential (PET-OMat) chose its cut and starting positions, from which r²SCAN+rVV10 relaxed it, with its middle held. A reconstruction may have been missed.", "The values leave out spin–orbit coupling."], "caution": "Some of these results are doubtful; see the notes after them.", "values": {"mean_surface_energy_J_per_m2": 0.46, "ionisation_energy_eV": [4.71, 4.74], "electron_affinity_eV": [4.53, 4.56], "ionisation_energy_hse06_eV": [4.78, 4.82], "electron_affinity_hse06_eV": [4.37, 4.4], "mean_tensile_surface_stress_averaged_over_directions_N_per_m": -0.1, "outer_atoms_move_out_from_slab_middle_A": [{"Cd": -1.24}, {"Cd": -1.23}]}, "structure": {"cell": {"a": 8.652, "c": 5.04}, "sites": [["Cd", "4a", 0, 0, 0], ["Sb", "8f", 0.4569, 0.25, 0.125]], "relaxed_in": "r²SCAN+rVV10", "starting_structure": "a calculated one from the Alexandria database", "slab": {"atoms": 48, "thickness_A": 24.5, "surface_cell": {"a": 6.62, "b": 9.73, "gamma": 73.4}}}, "ground_state": {"method": "r²SCAN+rVV10", "program": "dft", "energy_above_hull_meV_per_atom": 20, "magnetic_order": "none"}, "notes_on_the_results": {"notes": ["Relaxing forms new Cd–Cd bonds of 3.08 Å.", "It moves Cd atoms by up to 1.6 Å, so the values are of a face that has rearranged, and may no longer end as it was cut.", "The surface stress isn't converged with thickness: a thinner slab gives -0.3 N/m.", "Another cut of this face gives 0.52 J/m².", "The remaining notes are on the crystal's structure and ground state.", "In r²SCAN+rVV10, a gap as narrow as this crystal's is often half the real one, or less."]}, "run_times": {"this_property": ["The learned potential PET-OMat, first guess at the structure, which DFT may not use (6 atoms): 10 s on 4 vCPUs (Intel Xeon).", "The learned potential PET-OMat, screening and relaxations of candidate slabs, 3 runs (at most 128 atoms): from 69 s (1 face) to 5.6 min (13 faces) on 16 vCPUs (AMD EPYC), summing to 8.2 min.", "r²SCAN+rVV10 single point, 29 runs: from 8 s (12 atoms, 96 k-points) to 16 min (84 atoms, 30 k-points, cell with vacuum) on 16 vCPUs, summing to 73 min.", "r²SCAN+rVV10 single point, 5 runs: from 34 s (6 atoms, 165 k-points) to 2.8 min (36 atoms, 18 k-points, cell with vacuum) on 4 vCPUs (Intel Xeon), summing to 6.2 min.", "r²SCAN+rVV10 single point (48 atoms, 12 k-points, cell with vacuum): 4 s on one H100 GPU.", "r²SCAN+rVV10 relaxation in a fixed cell, 11 runs (cell with vacuum): from 57 s (42 atoms, 12 k-points, 6 steps) to 24 min (84 atoms, 6 k-points, 16 steps) on 16 vCPUs, summing to 51 min.", "r²SCAN+rVV10 relaxation in a fixed cell, 2 runs (36 atoms, cell with vacuum): 5 s (10 k-points, 5 steps) and 8 s (12 k-points, 10 steps) on one H100 GPU.", "r²SCAN+rVV10 single point with band energies, 5 runs (cell with vacuum): from 91 s (48 atoms, 15 k-points, bands at 17 k-points) to 4.8 min (42 atoms, 15 k-points, bands at 17 k-points) on 16 vCPUs, summing to 17 min.", "r²SCAN+rVV10 single point with band energies (6 atoms, 6×6×6 k-mesh, bands at 1 k-point): 18 s on 4 vCPUs (Intel Xeon).", "HSE06 single point with band energies, 2 runs (6 atoms, 6×6×6 k-mesh): 51 s (bands at 4 k-points) and 67 s (bands at 3 k-points) on 16 vCPUs (AMD EPYC).", "HSE06 single point, 6 runs (cell with vacuum): from 55 s (30 atoms, 6 k-points) to 20 min (60 atoms, 6 k-points) on 16 vCPUs, summing to 39 min.", "Together these used 51 vCPU-hours and 17 s of an H100.", "These runs were for 6 cuts of its faces together."]}}